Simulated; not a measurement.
{"formula": "Hf3ZrSn2C2", "space_group": "P3m1", "property": "plasma frequency and Fermi velocity", "method": {"name": "r²SCAN", "program": "The DFT code and BoltzTraP2 26.3.1", "known_error": "In our tests on 28 metals, its plasma frequencies missed the measured ones by 13% in the median and were mostly too high, most of all in the magnets Fe and FeSn, at 1.7 and 2.6 times the measured."}, "notes": ["BoltzTraP2 interpolated the bands from 423 irreducible k-points. The sums over the Fermi surface are at 300 K, without spin–orbit coupling. The plasma frequency is Drude's, unscreened. All electrons are taken to have one mean free path λ, which isn't calculated. Correlations that make electrons heavier are left out."], "values": {"plasma_frequency_eV": 5.0, "rms_fermi_velocity_1e5_m_per_s": 6.59, "resistivity_times_mean_free_path_1e-16_ohm_m2": 14.6, "lowest_plasma_frequency_eV": 3.24, "highest_plasma_frequency_eV": 5.68, "resistivity_times_mean_free_path_along_best_axis_1e-16_ohm_m2": 12.0, "resistivity_times_mean_free_path_along_worst_axis_1e-16_ohm_m2": 25.7}, "structure": {"cell": {"a": 3.339, "c": 14.501}, "sites": [["Hf", "1a", 0, 0, 0], ["Hf", "1a", 0, 0, 0.3286], ["Hf", "1b", "1/3", "2/3", 0.4974], ["Zr", "1b", "1/3", "2/3", 0.8286], ["Sn", "1a", 0, 0, 0.6618], ["Sn", "1b", "1/3", "2/3", 0.1645], ["C", "1c", "2/3", "1/3", 0.4128], ["C", "1c", "2/3", "1/3", 0.9178]], "relaxed_in": "r²SCAN", "starting_structure": "a calculated one from the Open Quantum Materials Database"}, "ground_state": {"method": "r²SCAN", "program": "dft", "energy_above_hull_meV_per_atom": 14, "magnetic_order": "none"}, "notes_on_the_results": {"notes": ["The plasma frequency is 5.68 eV in the ab plane and 3.24 along c, with a root mean square of 5.00. On their own k-mesh, these sums have 0.39 states per eV and atom at the Fermi level.", "The resistivity times λ is 12.0 × 10⁻¹⁶ Ω m² in the ab plane and 25.7 along c, with a harmonic mean of 14.6."]}, "run_times": {"this_property": ["r²SCAN single point with band energies (8 atoms, 432 k-points, bands at 88 k-points): 27 s on 4 vCPUs (AMD EPYC).", "r²SCAN single point with band energies, 4 runs (8 atoms, 432 k-points): from 10 s (bands at 182 k-points) to 18 s (bands at 320 k-points) on 16 vCPUs (AMD EPYC), summing to 60 s.", "BoltzTraP2, band interpolation and Boltzmann transport, 3 runs (8 atoms, 7 bands): from 10 s (423 irreducible k-points) to 13 s (88 irreducible k-points) on 4 vCPUs, summing to 34 s.", "Together these used 20 vCPU-minutes."]}}